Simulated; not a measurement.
{"formula": "Pb4ScTa3O13", "space_group": "R3m", "property": "band gap under pressure", "method": {"name": "r²SCAN, from cells of slightly less and more volume with the shape and atoms relaxed, at 0 K", "program": "dft", "known_error": "In our tests of r²SCAN on nine mostly stiff crystals without moments, the gap's dE/d ln V was on average 1.0 eV from the measured one and its dE/dP 7 meV per GPa, though a soft crystal's error per GPa can be many times that."}, "notes": ["The slopes leave out spin–orbit coupling, which can change them.", "The remaining notes are on the crystal's structure and ground state.", "The gap in r²SCAN is typically 20 to 30% too narrow, by our tests.", "With spin–orbit coupling a gap in r²SCAN is usually too narrow, so it needn't be nearer the real one than the gap without."], "caution": "Some of these results are doubtful; see the notes after them.", "values": {"gap_slope_with_pressure_meV_per_GPa": -1.4, "gap_slope_with_log_volume_eV": 0.16, "least_direct_gap_slope_with_log_volume_eV": 1.37, "hydrostatic_bulk_modulus_GPa": 115}, "structure": {"cell": {"a": 7.507, "c": 18.459}, "sites": [["Pb", "3a", 0, 0, 0], ["Pb", "9b", 0.1644, 0.8356, 0.8288], ["Sc", "3a", 0, 0, 0.5042], ["Ta", "9b", 0.1669, 0.8331, 0.3364], ["O", "3a", 0, 0, 0.8779], ["O", "9b", 0.1286, 0.8714, 0.6921], ["O", "9b", 0.1424, 0.8576, 0.446], ["O", "9b", 0.2017, 0.7983, 0.2368], ["O", "9b", 0.2056, 0.7944, 0.9893]], "relaxed_in": "r²SCAN", "starting_structure": "a guess, made by putting other elements into another crystal's structure, and relaxing or resizing it with learned potentials"}, "ground_state": {"method": "r²SCAN", "program": "dft", "energy_above_hull_meV_per_atom": 0, "band_gap_eV": 2.1, "band_gap_with_spin_orbit_eV": 1.98, "magnetic_order": "none"}, "notes_on_the_results": {"notes": ["With 2% less and more volume (steps of 0.02 in ln V), and the shape and atoms relaxed, the pressure changes by +2.46 and −2.15 GPa, which is a bulk modulus of 115 GPa. Each 1% of volume changes a by 0.25% and c by 0.50%.", "The r²SCAN gap changes by −2 meV when squeezed and by +4 meV when stretched, so dE/d ln V is 0.16 eV and dE/dP is −1.4 meV per GPa.", "The least direct gap changes by −31 meV when squeezed and by +24 meV when stretched, so its dE/d ln V is 1.37 eV and its dE/dP is −11.9 meV per GPa.", "Its elastic constants didn't settle whether the structure is mechanically stable, and these results are for it with its symmetry kept.", "A slope of under 1 eV in the volume is within the method's error, so even its sign is unsure."]}, "run_times": {"this_property": ["r²SCAN relaxation in a fixed cell, 5 runs (21 atoms, 5×5×5 k-mesh): from 12 s (1 step) to 64 s (7 steps) on 16 vCPUs (Intel Xeon), summing to 2.8 min.", "r²SCAN single point with band energies, 3 runs (21 atoms, 3×3×3 k-mesh, bands at 14 k-points): 17 to 21 s each on 4 vCPUs (Intel Xeon), summing to 56 s.", "Together these used 49 vCPU-minutes."]}}